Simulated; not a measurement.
{"step": "Mo(C6H6)2* → Mo(C6H6)* + C6H6*", "covered_by": "CH3*, 8 in the cell, or 4.8 a nm²", "abbreviations": {"C6H6": "benzene, C6H6"}, "face": "tetragonal MoSi₂(112)", "about": "Part of a network of reactions for the thermal atomic layer deposition of MoSi2 on itself. The slab was cut from the crystal at rev-vdW-DF2's lattice (a = 3.215, c = 7.867 Å), and is 8.3 Å thick, with its lowest 57% of atoms held and Si outermost. In rev-vdW-DF2 it had the lowest surface energy of 19 endings of 9 low-index faces that aren't polar, each in its smallest cell, at chemical potentials midway between those of the film's equilibria with its two neighbouring solids. In rev-vdW-DF2's tests of this slab with Cl, CO and an adatom, a finer k-mesh than the energies' moved an energy of adsorption by up to 0.02 eV (1.8%), a wider cell (where the site was the same) by 0.03 eV (2.3%), and more held layers by 0.09 eV (7.4%), where the percentages are of those energies' mean size. Its outer atoms shift off their symmetric places, in patterns that lie within 0.02 eV a cell of one another. The film is taken to be this form of the crystal, though it may grow in another, or be amorphous.", "method": "Plane-wave PAW DFT in our DFT code. rev-vdW-DF2 made the structures and vibrations, from starts that learned potentials proposed, and r²SCAN+rVV10, optB88-vdW and RPBE are single points on those structures. optB88-vdW is close kin to rev-vdW-DF2, so their agreement shows little. RPBE has no dispersion, so it binds large fragments too weakly, to the slab and to each other. A star marks what is adsorbed. Energies are electronic, with no zero-point energy unless they say so. PET-MAD ran with D3 dispersion. The slab is Mo32Si80, with its lowest 64 atoms held, in a cell of 1.65 nm² by 27.5 Å, with a dipole correction. Its k-mesh is 2×2 shifted for structures and 2×2 shifted for energies, which are extrapolated from a Gaussian smearing of 0.2 eV. Each energy had a search for lower electronic states. rev-vdW-DF2's also tested for a magnet, and the other methods have spin only where it found one. In a bond or a structure the slab's atoms are marked (s) and the layer's (l), and z is from the slab's highest atom under the layer alone. Atoms count as bonded within 1.22 times the sum of their covalent radii plus 0.1 Å, and hollows of different stacking aren't told apart. Wavenumbers are with the slab held still, so by the reduced mass the stretch of a bond to one of its atoms is too low, by up to about half where that atom is much the lighter. The layer is held still too, so the stretch of a heavy atom's bond to one of its light atoms can be several times too low. The layer's copies are spectators, and whatever the equation names is added to them. Every structure has that same count, which stay whole on the slab but are arranged anew, and its energy is taken against the layer alone, as its own search arranged it, which needn't be the lowest way. What is added can squeeze the spectators into the rest of a small cell, which can cost more than on a wide face at this coverage. Only a metal atom that is added, bare or in a complex, may bond to spectators, and not if one of its ligands is their like. Any other bond to one counts as another species, and so as another step. Whether such a layer would form, or last at a process's temperature, isn't tested here. Each reactant and product is at its lowest found, in a cell of its own with the whole layer. But Mo(C6H6)2* was sought by landing the free molecule, so a lower form may lie behind a barrier. A path may pass through such a form, and the values still count from the given one.", "the_layer_alone_in_rev-vdW-DF2": {"copies_by_their_bonds": {"C to 1 Si": 8}}, "search": "The learned potential PET-MAD began 64 scans, tried tops in 32 further arrangements of the spectators, and refined the lowest. DFT tried 3 of its lowest paths, and a lower one may exist. Moves between sites, of the spectators too, are taken to be faster than the step.", "known_errors": ["Against 15 barriers of small molecules on Ru, Rh, Ir and NiAl, derived from measurements (three are those of functionals that match molecular beams, one of them RPBE), the mean absolute error was 0.41 eV (46% of the mean size) in rev-vdW-DF2, 0.50 (55%) in r²SCAN+rVV10, 0.35 (39%) in optB88-vdW and 0.16 (18%) in RPBE. On average rev-vdW-DF2 put the 7 from the gas 0.56 eV (77%) too low, the 5 splittings on the surface 0.29 eV (31%) too low and the 3 recombinations 0.28 eV (22%) too high. In rev-vdW-DF2, 29 differences between them of over 0.2 eV (0.87 on average) were 58% off, and 86% had the right sign. So rev-vdW-DF2 missed our pass mark (0.2 eV and 25%, with differences under 50% off and 85% right in sign). RPBE met it. Trends between faces are barely tested. No measured case had a halogen, a precursor or a large ligand, or was on Mo or a silicide.", "In all 26 whole reactions that were checked against tabulated enthalpies (of metal halides, carbonyls and RuO₄), all four methods put the way from the gaseous precursor to the film too far uphill, by a mean 1.6 to 1.9 eV a molecule (47% to 57% of the mean size). Their spread doesn't show this error, and how it's shared among the steps is unknown.", "That check is of clean faces. Among spectators only two values were checked, water's binding among O on Ru and CO's barrier to burning among O on Rh (with 0.44 of a layer, against the measured 0.5), and the mean absolute error was 0.18 eV (20% of the mean size) in rev-vdW-DF2, 0.33 (37%) in r²SCAN+rVV10, 0.18 (21%) in optB88-vdW and 0.27 (30%) in RPBE. These are too few for a pass.", "A lower arrangement may exist. A fragment that is no step's reactant has seldom had such a start.", "Of 161 random states and tops on covered faces, a search twice as long from another seed found one lower by over 0.1 eV for 29 (18%), by 1.12 eV at most, and only a higher one for 25. It found one for 1 of the 2 that had none.", "In 14 random cases with no spin in the narrower cells, VASP's r²SCAN+rVV10 gave the saddles' heights over their two ends within 0.008 eV of this program's on average (1.0% of their mean size), and 0.04 eV at worst."], "outcome": "On the lowest proposed path DFT couldn't converge this step's saddle, so the barrier is only an estimate, which may be too high or too low. The top is no stationary point: DFT relaxed it with its reacting coordinates held where PET-MAD's path was highest, and with springs on any other bond within the adsorbate that was about to part. ", "in_rev-vdW-DF2": {"apart": {"Mo(C6H6)2*": "it lies clear of the slab"}, "at_the_top": {"bonds_to_the_slab_Å": "none, and the nearest contact is 2.59 Å", "own_bonds_Å": {"Mo1–C2": 2.26, "Mo1–C4": 2.25, "C2–C4": 1.42, "Mo1–C6": 2.28, "C4–C6": 1.42, "Mo1–C8": 2.32, "C6–C8": 1.42, "Mo1–C10": 2.33, "C8–C10": 1.42, "Mo1–C12": 2.31, "C2–C12": 1.42, "C10–C12": 1.41, "Mo1–C14": 2.34, "Mo1–C16": 2.3, "C14–C16": 1.41, "Mo1–C18": 2.22, "C16–C18": 1.42, "Mo1–C20": 2.24, "C18–C20": 1.43, "Mo1–C22": 2.28, "C20–C22": 1.42, "Mo1–C24": 2.31, "C14–C24": 1.42, "C22–C24": 1.42}, "bader_charge_e": 0.29, "bader_charges_e": {"Mo1": 1.04, "C2": -0.11, "C4": -0.12, "C6": -0.11, "C8": -0.11, "C10": -0.12, "C12": -0.11, "C14": -0.11, "C16": -0.11, "C18": -0.12, "C20": -0.11, "C22": -0.11, "C24": -0.12}, "work_function_eV": {"the_layer_alone": 4.2, "with_it": 3.36}, "wavenumbers_cm-1": "33 43 46 60 74 86 108 141 165 294 335 345 360 366 384 408 413 456 463 581 597 610 617 619 629 777 778 829 843 847 849 864 875 902 903 923 939 967 968 981 985 990 997 1005 1008 1111 1113 1120 1123 1126 1128 1307 1307 1376 1392 1413 1415 1417 1419 1449 1458 1496 1499 3034 3040 3042 3046 3073 3078 3080 3085 3087 3089 3091 3100", "to_the_nearest_spectators_Å": ["H13–H(l) 2.17", "C14–H(l) 2.53", "H9–H(l) 2.58"]}}, "notes": ["The clean face's top is no saddle.", "The two faces' tops are bound in unlike ways, so their difference includes a change of path.", "In RPBE the reactant lies above the free molecule at this structure, so barriers and rates from that state mean little there."], "run_times": ["a search for a fragment's layers with the learned potential PET-MAD (208 atoms): 7,774 s on 16 vCPUs (AMD EPYC).", "anneals by molecular dynamics, and relaxations with a learned potential, and not DFT (144 atoms): 62 s on one shared H100.", "relaxations with a learned potential, and not DFT (144 atoms): 2 s on one shared H100.", "rev-vdW-DF2 relaxation of a slab in our DFT code, 3 runs (144 atoms): 224 to 299 s each on 16 vCPUs (Intel Xeon).", "rev-vdW-DF2 single point on a slab in our DFT code, with a search for lower electronic states, 4 runs (144 to 169 atoms): 41 to 392 s each on 16 vCPUs (AMD EPYC, Intel Xeon).", "a search for a fragment's poses with the learned potential PET-MAD (137 atoms): 1,403 s on 16 vCPUs (AMD EPYC).", "a search for a step's saddles with the learned potential PET-MAD, 2 runs (137 to 169 atoms): 6,941 to 11,340 s each on 16 vCPUs (AMD EPYC, Intel Xeon).", "a search for a fragment's poses among spectators with the learned potential PET-MAD (169 atoms): 742 s on 16 vCPUs (AMD EPYC).", "rev-vdW-DF2 search for a saddle and its ends in our DFT code, with the learned potential PET-MAD choosing the steps (169 atoms): 18,969 s on 16 vCPUs (Intel Xeon).", "r²SCAN+rVV10 single point on a slab in our DFT code, with a search for lower electronic states, 2 runs (144 to 169 atoms): 103 to 194 s each on 16 vCPUs (AMD EPYC, Intel Xeon).", "optB88-vdW single point on a slab in our DFT code, with a search for lower electronic states, 2 runs (144 to 169 atoms): 69 to 71 s each on 16 vCPUs (AMD EPYC, Intel Xeon).", "RPBE single point on a slab in our DFT code, with a search for lower electronic states, 2 runs (144 to 169 atoms): 26 to 119 s each on 16 vCPUs (AMD EPYC, Intel Xeon).", "rev-vdW-DF2 force constants of an adsorbate by finite differences in our DFT code, 5 runs (169 atoms): 593 to 2,013 s each on 16 vCPUs (AMD EPYC, Intel Xeon)."]}